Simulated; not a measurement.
{"formula": "YAu2", "space_group": "I4/mmm", "property": "the formation energy and the cohesive energy", "method": {"name": "the RPA on formation and cohesion, starting from the crystal as relaxed in r²SCAN", "program": "VASP 6.6.1", "as_run": ["VASP calculated the energy by the RPA, with exact exchange, on r²SCAN's orbitals, for the structure that r²SCAN relaxed, and moved no atom."], "by_quantity": ["formation energy, cohesive energy: RPA"], "in_general": "Exact exchange plus correlation in the random-phase approximation (RPA), on r²SCAN's orbitals, for the relaxed crystal, its elements and most free atoms, without vibrations. It takes metals and magnets. In our tests it missed 41 measured formation enthalpies by 0.05 eV per atom on average, and r²SCAN by 0.07. Twelve light insulators' cohesive energies were 0.1 to 0.4 eV per atom below the measurements in Goldzak et al. (2022). VASP gives the exchange and correlation energies. In a second check, our DFT code repeats them for the crystal and most elements, but no free atom. Our own scripts combine and extrapolate runs with several cutoffs, k-meshes, boxes and frozen cores.", "caveats": ["The error is judged from the changes with the k-mesh and from tests against a second program. The cohesive energy's error also has an allowance for the free atoms, which is largest, and partly a guess, for an open d shell. Both errors leave out the RPA's own error.", "The RPA's orbitals, r²SCAN's and not PBEsol's, were chosen here partly because they matched measured energies and volumes slightly better, in tests that may have included this crystal."]}, "notes": ["VASP calculated the energy by the RPA, with exact exchange, on r²SCAN's orbitals, for the structure that r²SCAN relaxed, and moved no atom.", "The error is judged from the changes with the k-mesh and from tests against a second program. The cohesive energy's error also has an allowance for the free atoms, which is largest, and partly a guess, for an open d shell. Both errors leave out the RPA's own error. Between two forms of one formula the elements cancel, which usually leaves an error of 0.01 to 0.025 eV per atom. The calculations went as far as 216 k-points for YAu₂, with reduced cutoffs on the finest mesh."], "structure": {"cell": {"a": 3.727, "c": 9.014}, "sites": [["Y", "2a", 0, 0, 0], ["Au", "4e", 0, 0, 0.3347]], "relaxed_in": "r²SCAN", "starting_structure": "a calculated one from the Materials Project"}, "values": {"formation_energy_by_the_RPA_in_eV_per_atom": -0.88, "cohesive_energy_by_the_RPA_in_eV_per_atom": 4.5}, "notes_on_the_results": {"notes": ["Formation energy by the RPA: −0.88 ± 0.03 eV per atom, from hcp Y (space group P6_3/mmc) and fcc Au (space group Fm-3m), whose energies were found beforehand. Solid Y and Au are as r²SCAN+rVV10 relaxed them.", "r²SCAN itself gives a formation energy of −0.919 eV per atom. From the RPA's forms of the elements, without the false moments that it gives metallic Y, it would give about −0.93.", "Cohesive energy by the RPA: 4.50 ± 0.12 eV per atom, from free atoms, without zero-point motion. For comparison, it gives 4.3 ± 0.3 for hcp Y and 3.29 for fcc Au, in eV per atom.", "r²SCAN itself gives a cohesive energy of 4.57 eV per atom. On the same structure as the RPA, exact exchange alone gives 1.9 eV per atom."], "on_the_method": {"uncertainty_of_the_calculation": {"formation energy": "0.03 eV per atom", "cohesive energy": "0.12 eV per atom"}}}, "run_times": {"this_calculation": ["Choice of k-meshes: 1 s on 4 vCPUs (AMD EPYC).", "VASP, r²SCAN ground state (3 atoms, 18×18×18 k-mesh): 3.2 min on 16 vCPUs (AMD EPYC).", "VASP, RPA@r²SCAN total energy with its ground state (3 atoms, 3×3×3 k-mesh, 460 eV cutoff, all bands, 307 eV response cutoff): 7.5 min on 32 vCPUs (Intel Xeon).", "VASP, RPA@r²SCAN total energy at reduced cutoffs with its ground state, 2 runs (3 atoms, 380 eV cutoff, bands to 184 eV, 126 eV response cutoff): 81 s (3×3×3 k-mesh) and 4.0 min (4×4×4 k-mesh) on 16 vCPUs (AMD EPYC).", "VASP, RPA@r²SCAN total energy at reduced cutoffs with its ground state (3 atoms, 6×6×6 k-mesh, 380 eV cutoff, bands to 184 eV, 126 eV response cutoff): 9.6 min on 32 vCPUs (Intel Xeon).", "Together these used 11 vCPU-hours."]}}